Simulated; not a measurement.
{"film": "amorphous In–Ta oxide (In:Ta = 5:1)", "defect": "one added H", "series": "Added H atoms in amorphous In–Ta oxide (In:Ta = 5:1), from site to site", "method": "Plane-wave PAW DFT in our DFT code, at the one k-point (¼, ¼, ¼) and at the film's own fixed lattice. r²SCAN found the structures, with the middle of a smooth cutoff at 330 eV in the searches and then at 540 eV. HSE06, DD-PBE0 and HISS are single points at those structures, at 510 eV. DD-PBE0 has 1/ε∞ = 0.243 of exact exchange, by the film's calculated ε∞, and HISS is a double range-separated hybrid. An even number of electrons was relaxed without spin, and then tested for a lower magnetic state in r²SCAN, but in the hybrids' single points only at saddles with a narrow gap, and where Ta has about a fifth or more of r²SCAN's highest filled level. \"HSE06, relaxed\" is no single point, but has each structure converged again in HSE06. At each charge DFT relaxed starting structures about the site, and for a full shell that stayed there a learned potential proposed more. The lowest form at the site was taken, which needn't be the lowest in the cell. Where hops were searched, it then settled, step by step, into any lower minimum that it reaches with its electrons kept, either over less than 0.2 eV or, if that minimum is no hop away, by a way no higher than its lowest hop. Values are for the settled form unless they say otherwise. No search was made for single electrons on one or two Ta ions, which r²SCAN may not hold. H was searched throughout one sphere, of radius 3.5 Å about an O, so its forms lie at different places. At +1 it's a hydroxyl. At −1 it was searched as H⁻ on metal, and separately as a hydroxyl beside two electrons that metals trap within 4.2 Å of the H, and a level takes the lower of those in each method unless it says otherwise. That second search mostly began by drawing two metals together as the O between them made way, or by making room for a lone pair on any Sn, Sb or Ge. It had no learned potential, hops or settling, so how fast its form arises is unknown, and charge 0 wasn't started from it. A formation energy has the Fermi level at the conduction edge, counts O from ½O₂ and H from ½H₂ at rest, and has Kumagai and Oba's correction for a charge's images. A level (q/q′) is the Fermi level at which those charges tie. Levels are counted from the same method's conduction edge in the perfect cell, with its atoms at rest, so a negative one is in the gap and a positive one in the band. That edge is at Γ, from a 2×2×2 mesh. Electrons that spread over more than a quarter of the atoms are the band's, and give no value. Atoms' shares and charges, lengths and harmonic wavenumbers are r²SCAN's. A free energy adds the ideal gas and three modes for each atom that comes or goes, and no other change in the film's vibrations or edges. To see whether the glass itself had relaxed, each full shell's form was undone, with any missing O put back in the best of up to 25 holes. A form one hop away wasn't, and may include such a gain. It's the end of one of the lowest few hops, and others may end lower. A metal counts as bonded to O and to H within 2.65 and 2.45 Å for In and 2.6 and 2.3 Å for Ta. A bond to O is broken or made if it passes that by 0.15 Å on both sides. Coordinates are in Å from the O, the vacant site, the H or the middle of two H.", "film's_making": "The film is modelled by 6 cubic and periodic cells of 160 atoms, with no surface and no hydrogen of their own. They're fully oxidised (In at +3, Ta at +5), so no cation dopes them, and they have no carriers. A learned potential cooled each from a melt, at 30 K/ps from 1,900 to 700 K, at no pressure. Its cations began mixed at random, and cells so small can't show whether they would separate. r²SCAN relaxed the cells to zero pressure, though a cube keeps a shear stress, mostly of 1 to 2 GPa, and aged them: it put a vacancy (neutral, and +2) or a proton at each O, or a hydride beside each metal atom, relaxed, undid that and relaxed again, and kept forms that were over 0.04 eV lower with no O–O or metal–metal bond. A wider search can still find lower ones. A sputtered or ALD film isn't made so, and its structure may differ.", "known_errors": "A random sample of defects was repeated, across some tens of amorphous oxides of In or Sn with various other cations. At the same structures, 34 r²SCAN levels differed in VASP by 0.03 eV, and 70 formation energies by 0.05 (root mean squares; 2 and 4% of the gap). From each method's conduction edge, 136 levels lay on average 0.53 eV higher in r²SCAN than in the RPA with G₀W₀'s edge, and 0.38 higher in HSE06 (20 and 14% of G₀W₀'s gap). DD-PBE0's and HISS's differed from the RPA's by 2 and 4% of it (root mean squares), though their gaps are 19 and 23% wider. None of those was a one-electron level, or that of a hydroxyl's own search. At 16 sites in ten oxides with other cations than In, Ga and Zn, about 50% more starts were added to r²SCAN's search for a hydroxyl at −1. Fourteen kept their energy within 0.05 eV. One came out 0.09 eV higher, and one 0.74 lower, which lowers its level by about a third of r²SCAN's gap. The following tests are of the same methods in amorphous In–Ga–Zn oxides. At 34 sites r²SCAN's search was repeated with twice the effort and another seed. Of their 60 forms, 49 kept their energy within 0.05 eV. Seven came out lower, by up to 0.4 eV (about 30% of r²SCAN's gap), and four higher, by up to 0.75. Forms in five compositions were relaxed again in cells eight times as large, in r²SCAN at the lower cutoff and with no new search. Some bare vacancies then gave their electrons to the band, and fell by 0.4 to 1.5 eV (30% of r²SCAN's gap or more), so the small cell can hold forms that a film wouldn't. They were all three neutral ones whose filled level lay within 0.3 eV of the conduction edge, three of 13 from there to 0.7, and seven of nine at +1 within 0.6, but none of 13 deeper forms. With electrons kept at the defect, 39 levels moved by 0.05 eV (root mean square; 4% of that gap), and 81 formation energies by 0.06, but 20 others, in which more than five atoms move over 0.5 Å, by 0.18 (15%). Those tests were made before the hydroxyl was searched at −1. With about twice the starts its energy stayed within 0.05 eV at 17 of 24 sites, fell at six, by up to 0.3 eV (about 25% of r²SCAN's gap), and rose at one, by 0.4. A site then also starts from the whole cell's other minima, which lowered about one in eight, by a median of 0.3 eV and up to 1.2. Others may be missed by as much. In cells eight times as large, 20 forms with two electrons trapped beside one H were relaxed again too. Five of the nine whose filled level lay over r²SCAN's conduction edge or within 0.3 eV of it gave them to the band, but none of 11 deeper ones. With their electrons kept, their levels moved by 0.05 eV (root mean square; 3% of r²SCAN's gap). With the hydroxyl, 13 r²SCAN levels differed in VASP by 0.02 eV (2% of the gap), and 11 lay on average 0.57 eV over the RPA's, HSE06's 0.36 over, DD-PBE0's 0.04 under and HISS's 0.06 over (19, 12, 1 and 2% of G₀W₀'s gap). The correction for images puts its whole charge at the H, which by a model of two point charges lowers its level by about 0.02 eV.", "lab_check": "Nothing that this method gives for defects in this film has been checked against measurements. Against six measured amorphous oxides with Sn or Mg, HSE06's gaps were on average 31% too narrow, and HISS's and DD-PBE0's 12 and 15% off (root mean squares). What follows is of the same method in oxides of In, Ga and Zn alone. We found no measured thermodynamic level or formation energy of this defect in an amorphous film, so those and their trends with composition are unchecked. r²SCAN and HSE06 make H a shallow donor in crystalline ZnO, In₂O₃ and β-Ga₂O₃, as H or muonium is observed to be, while DD-PBE0 and HISS put its (+1/−1) level 0.3 eV under β-Ga₂O₃'s conduction edge. In dense amorphous InGaZnO₄ each method makes the lowest H⁺ stabler than the lowest H⁻ up to the conduction edge, in all eight cells, and in HSE06 no neutral atom was stable at any of 58 sites, as measured carriers and muons imply. A hydroxyl beside two trapped electrons, which was searched after that check, is stabler than the cell's lowest H⁺ at the edge in one of them in DD-PBE0 and HISS, and in none in r²SCAN or HSE06. With no bar set, H⁻'s filled level there (at the 50 or so sites where it stood out from the valence band) was on average 27% shallower in HSE06 than a measured state that grows with H but may be OH's, and 3 to 6% deeper in HISS and DD-PBE0. Five of hydrogen's harmonic wavenumbers in crystalline ZnO and In₂O₃ were 5.3% from measured ones in r²SCAN (root mean square, with the stretches' anharmonicity taken out), which just misses our bar of 5%. HSE06's gap of amorphous InGaZnO₄ is 21% under measured ones, and DD-PBE0's and HISS's are 8 to 9% over.", "cell": {"atoms": "In50 Ta10 O100", "side_Å": 12.8, "film's_density_g/cm³": 7.25}, "site": "cell 2, site 88, an O that was chosen at random, apart from its cell's others", "cell's_gap_eV": {"r²SCAN": 1.68, "HSE06": 2.7, "DD-PBE0": 3.35, "HISS": 3.69, "HSE06, relaxed": 2.76}, "calculated_static_permittivity_in_the_correction": 18.8, "charges": [{"charge": "+1", "starting_structures": "53, of which 16 went to another place or bonding", "hydrogen_is": "a hydroxyl", "hydrogen": [{"nearest_O_Å": 0.985, "next_O_Å": 1.83, "between_those_O_Å": 2.79, "nearest_O's_metals": "In at 2.08 Å (5 O), In at 2.31 Å (6 O)", "Bader_charge_e": 0.6}], "from_the_chosen_site_Å": 1.25, "film's_change": {"furthest_move": "O by 0.59 Å", "move_over_0.5_Å": "1 O", "bonds_broken": "1 In–O"}, "atoms_within_3.5_Å_xyz": "H 0.00 0.00 0.00; O 0.37 0.37 -0.84; O -0.22 -0.75 1.65; In 2.07 1.36 -0.16; O -2.32 1.04 -0.96; In -2.50 -1.10 -0.42; O -1.05 1.77 1.87; In -0.94 0.64 -2.72; In 1.48 -2.13 1.41; O 2.76 -0.55 0.92; O -1.28 -1.39 -2.28; In -1.35 2.65 0.07; Ta -0.61 0.44 3.05; O 0.24 -3.13 0.10; In 0.62 -2.50 -1.90; O 0.87 3.15 -0.17", "H's_wavenumbers_cm⁻¹": [3330, 1122, 753], "formation_energy_eV": {"r²SCAN": -0.88, "HSE06": -0.77, "DD-PBE0": -0.47, "HISS": -0.46, "HSE06, relaxed": -0.74}, "of_which_the_images'_correction_in_r²SCAN_eV": 0.09, "to_add_for_a_free_energy_eV": {"for its H, against 0.05 bar of H₂": {"250 °C": 0.56}}}, {"charge": "0", "searched_without": "any start from the hydroxyl beside trapped electrons, which with one electron may be a form too, and the lowest", "starting_structures": "2, of which 1 trapped their charge elsewhere in the film and 1 gave electrons to the conduction band", "no_form": "r²SCAN found none here, and the hybrids weren't tried."}, {"charge": "−1", "searched_as": "H⁻ on metal", "starting_structures": "45, of which 5 went to another place or bonding and 8 gave electrons to the conduction band", "hydrogen_is": "H on metal", "hydrogen": [{"nearest_O_Å": 2.499, "its_metals": "In at 1.70 Å (4 O), In at 2.26 Å (5 O)", "Bader_charge_e": -0.35}], "from_the_chosen_site_Å": 2.58, "film's_change": {"furthest_move": "O by 1.30 Å", "move_over_0.5_Å": "3 O", "bonds_broken": "2 In–O and 1 Ta–O", "bonds_made": "1 Ta–O"}, "atoms_within_3.5_Å_xyz": "H 0.00 0.00 0.00; In -0.21 -1.62 -0.50; In 1.04 1.99 -0.19; O -0.10 1.58 -1.93; O 1.25 1.35 1.75; O -1.72 -1.39 1.26; O 2.31 0.42 -1.11; O 1.97 -1.29 1.65; O -1.99 -1.46 -1.79; O 0.93 -1.71 -2.47; In -2.11 0.76 -2.22; Ta 1.58 -0.03 2.92; In 1.34 0.35 -3.02; O -0.50 3.41 0.45", "H's_wavenumbers_cm⁻¹": [1830, 737, 510], "highest_filled_Kohn–Sham_level_with_over_8%_on_H,_where_near_or_over_the_valence_edge_eV": {"r²SCAN": -1.68, "HSE06": -2.54, "DD-PBE0": -3.18, "HISS": -3.36, "HSE06, relaxed": -2.56}, "formation_energy_eV": {"r²SCAN": 1.13, "HSE06": 0.9, "DD-PBE0": 0.61, "HISS": 0.41, "HSE06, relaxed": 0.87}, "of_which_the_images'_correction_in_r²SCAN_eV": 0.06, "to_add_for_a_free_energy_eV": {"for its H, against 0.05 bar of H₂": {"100 °C": 0.3}}}, {"charge": "−1", "searched_as": "a hydroxyl beside two trapped electrons", "starting_structures": "86, of which 40 gave electrons to the conduction band, 8 trapped their charge elsewhere in the film and 18 went to another place or bonding", "hydrogen_is": "a hydroxyl", "hydrogen": [{"nearest_O_Å": 0.995, "next_O_Å": 1.69, "between_those_O_Å": 2.67, "nearest_O's_metals": "In at 2.23 Å (6 O), In at 2.33 Å (6 O), In at 2.35 Å (5 O)", "Bader_charge_e": 0.61}], "trapped_electrons": {"of_the_highest_filled_level": "In with 4 O has 19% (and gains 0.63 e), In with 5 O has 12% (and gains 0.36 e)", "closest_of_those_metals": "In–In at 2.86 Å, against 3.39 in the perfect film"}, "from_the_chosen_site_Å": 2.77, "film's_change": {"furthest_move": "In by 1.88 Å", "move_over_0.5_Å": "1 In and 5 O", "bonds_broken": "4 In–O and 1 Ta–O", "bonds_made": "4 In–O"}, "atoms_within_3.5_Å_xyz": "H 0.00 0.00 0.00; O 0.47 0.68 0.56; O -0.63 -1.35 -0.80; In 2.24 0.82 -0.98; In 0.22 -0.48 2.57; In -1.06 2.26 0.86; O -2.67 0.73 0.44; O -1.58 -1.27 2.07; In -2.58 -1.34 0.12; O 2.33 -1.47 -1.01; Ta 0.64 -2.67 -1.07; In 0.23 2.07 -2.56; O 2.27 -0.79 2.29; O -1.03 1.48 2.81; O 0.82 -3.18 0.83", "H's_wavenumbers_cm⁻¹": [3132, 1099, 970], "trapped_electrons'_Kohn–Sham_level_eV": {"r²SCAN": -0.12, "HSE06": -0.54, "DD-PBE0": -1.15, "HISS": -0.91, "HSE06, relaxed": -0.77}, "formation_energy_eV": {"r²SCAN": 0.48, "HSE06": 0.38, "DD-PBE0": 0.09, "HISS": 0.31, "HSE06, relaxed": 0.32}, "of_which_the_images'_correction_in_r²SCAN_eV": 0.06, "relaxed_at_+1,_in_r²SCAN_at_the_lower_cutoff": {"over_the_form_given_at_+1_eV": 0.02, "film's_furthest_atom_from_its_first_place_Å": 2.01}}], "level_(+1/−1)_from_the_conduction_edge_eV": {"r²SCAN": 0.68, "HSE06": 0.57, "DD-PBE0": 0.28, "HISS": 0.38, "HSE06, relaxed": 0.53}, "that_level_with_each_form_at_−1_eV": {"searched as H⁻ on metal": {"r²SCAN": 1.01, "HSE06": 0.84, "DD-PBE0": 0.54, "HISS": 0.43, "HSE06, relaxed": 0.8}, "searched as a hydroxyl beside two trapped electrons": {"r²SCAN": 0.68, "HSE06": 0.57, "DD-PBE0": 0.28, "HISS": 0.38, "HSE06, relaxed": 0.53}}, "stable_charge_at_the_conduction_edge,_before_any_hop": {"r²SCAN": "+1", "HSE06": "+1", "DD-PBE0": "+1", "HISS": "+1", "HSE06, relaxed": "+1"}, "those_methods_agree_on_it": true, "notes": ["In the second form at −1, in r²SCAN, the highest filled level lies over the conduction edge or within 0.3 eV of it, so in a larger cell the band may take its electrons.", "In the second form at −1, the film doesn't go back once the defect is undone, but in r²SCAN stays 0.49 eV over where it began."], "note_on_the_runs": "A run of rough relaxations has up to four, with the time of all and the steps of the longest.", "run_times": ["rough r²SCAN relaxations of a search, in our DFT code, 55 runs (160 to 161 atoms): 75 to 2,651 s each on 4 vCPUs (AMD EPYC, Intel Xeon).", "relaxations with a learned potential, and not DFT, 2 runs (161 atoms): 6 to 8 s each on one shared H100.", "r²SCAN relaxation and single point, in our DFT code, 5 runs (160 to 161 atoms): 215 to 562 s each on 8 vCPUs (AMD EPYC, Intel Xeon).", "single points in HSE06, DD-PBE0, HISS, with the search for lower states, in our DFT code, 4 runs (160 to 161 atoms): 898 to 1,604 s each on 16 vCPUs (AMD EPYC, Intel Xeon).", "HSE06 relaxation and single point, in our DFT code, 4 runs (160 to 161 atoms): 534 to 1,157 s each on 16 vCPUs (AMD EPYC, Intel Xeon).", "r²SCAN force constants by finite differences, in our DFT code, 3 runs (161 atoms): 311 to 425 s each on 8 vCPUs (AMD EPYC, Intel Xeon).", "the molecule H₂ in each method, in our DFT code (2 atoms): 69 s on one H200.", "single points in r²SCAN, HSE06, DD-PBE0, HISS, with the search for lower states, in our DFT code (160 atoms): 4,972 s on 32 vCPUs (Intel Xeon).", "single points in HSE06, with the search for lower states, in our DFT code (160 atoms): 41 s on one H100."]}